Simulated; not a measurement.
{"molecule": "P(SH)", "what": "The cross section and rate for the ionisation of (sulfanyl)phosphorus by electrons, with its polarisability, in the gas", "formula": "HPS", "ligands": {"SH": "sulfanyl"}, "about": "Each species is calculated as one molecule in vacuum, in its lowest form found. Molecules are chosen to fill series, and some have never been made.", "series": ["The ions of M(SH), in the gas", "The ions of PX, in the gas", "The ions of P(SH)ₙ, in the gas"], "method": {"structure": "The lowest form found of the neutral, a triplet, from starts that the learned potential OrbMol-v2 proposed. It was relaxed in ωB97X-D3(BJ), in PySCF.", "cross_section": "The binary-encounter-Bethe (BEB) model of Kim and Rudd (Phys. Rev. A 50, 3954), a formula with no fitted constant, on the binding and kinetic energies of Hartree–Fock orbitals from PySCF 2.15.1. Those are in def2-TZVP. The level with the largest share (93%) of the orbital that ωB97X-D3(BJ)'s ion lacks is moved to ωB97M-V's vertical ionisation energy, as is any that lies above that, and the others keep Hartree–Fock's energies, which are often too deep. The rates depend strongly on those levels, so they're rougher than the peak. It's the total over all the ions that a collision gives, but leaves out excitation followed by autoionisation. Orbitals of like energies are listed together. Atoms beyond Ne have that basis uncontracted, and SBKJC core potentials, after Huo and Kim (Chem. Phys. Lett. 319, 576). Ionisation from those cores is left out.", "on_G₀W₀'s_levels": "The same sum, on ωB97X-D3(BJ)'s orbitals in that basis, with their binding energies from PySCF's G₀W₀ (density-fitted, by analytic continuation), and with no level moved. Each estimates a band of the photoelectron spectrum, without spin–orbit coupling, though beyond about 20 eV a real band often breaks up into satellites. Levels that DFT puts deeper than 40 eV only keep DFT's energies, and are marked so. A level's make-up is Löwdin's, in the free atoms' orbitals. Each spin has levels of its own, which only roughly stand for the ion's multiplets.", "dipole_and_polarisability": "ωB97M-V without its VV10 term, in PySCF, with all electrons in x2c-TZVPPall and diffuse functions. The polarisability is the electronic part alone, from the dipole in small static fields."}, "checks_against_measurements": ["On 13 measured peak cross sections of main-group molecules (etchants, CO2 and halides of Si, Ga, Ge and Sn), BEB on Hartree–Fock's levels is off by a mean of 1.54 Å² (20.6%), and it misses the limits that were set beforehand (20% in values, 50% in their differences, and 85% of those with the right sign). Its mean signed error is -9.8%, and its largest is 3.71 Å². Its differences between related molecules are 38% off, and 10 of the 11 that are clearly not zero have the right sign. On those 13, BEB on G₀W₀'s levels is off by 22.7%, and misses the limits too. On 7 more (alcohols, oxides of nitrogen and C2H2), which are too few to judge, the two are off by 12.5% and 20.6%, or 16.1% and 19.5% with a rough value for SiMe4.", "The rates, and the cross sections away from the peak, aren't checked.", "On 240 measured photoelectron bands up to 20 eV, of 50 small closed-shell molecules with no metal (matched in order), G₀W₀ is off by a mean of 0.24 eV (1.6%) and at most 1.0 eV, which passes the limit of 3% that was set beforehand. On 58 measured first bands of closed shells, many with heavy atoms, G₀W₀ is off by a mean of 0.15 eV (1.3%) and at most 0.5 eV, which passes the limit of 3% that was set beforehand. Radicals' aren't checked.", "On 16 measured polarisabilities (of hydrides, halides, three metallocenes and OsO4), ωB97M-V is off by a mean of 0.31 Å³ (3.6%), which passes the limit of 6% that was set beforehand, as do its trends. It had no case like this one, so this counts as unchecked."], "doubts": ["Some of these results are doubtful; see the notes after them."], "vertical_ionisation_energy_eV": {"ωB97M-V": 8.31, "PBE0-D3(BJ)": 8.48, "r²SCAN-D4": 8.47, "B2GP-PLYP-D3(BJ)": 8.37, "CCSD(T)": 8.37}, "Hartree–Fock_orbitals_[binding_eV,kinetic_eV,electrons]": [[8.9, 18.7, 1, "moved to the ionisation energy"], [10.3, 17.0, 1], [10.8, 16.8, 1], [11.5, 16.9, 1], [12.4, 18.2, 1], [12.6, 15.6, 1], [14.6, 16.9, 1], [15.5, 17.5, 1], [18.0, 14.2, 1], [21.6, 12.8, 1], [27.0, 11.2, 1], [27.8, 10.5, 1]], "BEB_cross_section_Å²": {"10 eV": 0.24, "12 eV": 0.776, "15 eV": 2.02, "20 eV": 3.94, "30 eV": 6.25, "50 eV": 7.67, "70 eV": 7.65, "100 eV": 7.07, "200 eV": 5.19, "500 eV": 2.87, "1000 eV": 1.69}, "its_peak": {"eV": 58, "Å²": 7.74}, "BEB_rate_coefficient_for_Maxwellian_electrons_m³_per_s": {"kT = 2 eV": {"value": 4.1e-16, "with_the_methods'_highest_and_lowest_ionisation_energies": [3.9e-16, 4.1e-16]}, "kT = 3 eV": {"value": 2.7e-15, "with_the_methods'_highest_and_lowest_ionisation_energies": [2.6e-15, 2.7e-15]}, "kT = 5 eV": {"value": 1.5e-14, "with_the_methods'_highest_and_lowest_ionisation_energies": [1.5e-14, 1.5e-14]}, "kT = 10 eV": {"value": 6.6e-14, "with_the_methods'_highest_and_lowest_ionisation_energies": [6.5e-14, 6.6e-14]}}, "on_G₀W₀'s_levels": {"G₀W₀_levels_[binding_eV,kinetic_eV,electrons,make-up]": [[8.5, 18.5, 1, "65% P 3p, 35% S 3p"], [9.6, 16.9, 1, "88% P 3p"], [10.7, 16.7, 1, "83% S 3p"], [11.4, 17.5, 1, "44% S 3p, 33% P 3p"], [11.8, 16.0, 1, "64% S 3p, 34% P 3p"], [12.2, 18.2, 1, "50% S 3p, 34% P 3p"], [14.2, 17.3, 1, "52% S 3p"], [14.8, 17.6, 1, "50% S 3p, 21% H 1s"], [17.3, 13.6, 1, "54% P 3s, 29% S 3p"], [18.7, 12.9, 1, "62% P 3s"], [23.8, 11.0, 2, "62% S 3s"]], "BEB_cross_section_Å²": {"10 eV": 0.236, "12 eV": 0.849, "15 eV": 2.22, "20 eV": 4.28, "30 eV": 6.78, "50 eV": 8.24, "70 eV": 8.17, "100 eV": 7.51, "200 eV": 5.49, "500 eV": 3.02, "1000 eV": 1.78}, "its_peak": {"eV": 57, "Å²": 8.29}, "BEB_rate_coefficient_for_Maxwellian_electrons_m³_per_s": {"kT = 2 eV": 4.4e-16, "kT = 3 eV": 3e-15, "kT = 5 eV": 1.6e-14, "kT = 10 eV": 7.2e-14}, "agreement": "Its first level, at 8.51 eV, is 2% above ωB97M-V's vertical ionisation energy. Its peak is 7% above that on Hartree–Fock's levels, and its rate at kT = 3 eV is 8% above theirs."}, "in_ωB97M-V": {"dipole_moment_D": 0.85, "mean_polarisability_Å³": 7.36}, "atoms_in_ωB97X-D3(BJ)_Å": "P 0.000 0.000 0.000; S -1.087 0.284 -1.736; H -0.183 1.047 -2.371", "notes_on_the_results": {"doubts": ["The singlet of P(SH) lies too close to its triplet to be sure of its spin."]}, "run_times": ["ωB97X-D3(BJ) relaxations of a neutral species, with its vibrations, and its single points in four functionals and with spin–orbit coupling, and its ions at that structure, its Hartree–Fock orbitals and its dipole in small fields, in PySCF (3 atoms): 187 s on 4 vCPUs (AMD EPYC).", "ωB97X-D3(BJ) single points of a neutral and its cation, with the neutral's Hartree–Fock orbitals and G0W0 levels, in PySCF (3 atoms): 17 s on 4 vCPUs (AMD EPYC)."]}